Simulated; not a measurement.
{"formula": "CaLaGa3S7", "space_group": "P2_1", "property": "Raman spectrum", "method": {"name": "harmonic modes at Γ, from force constants, Born charges and Raman tensors by perturbation theory in r²SCAN, with Placzek's formula for a powder's areas at 532 nm and 300 K, off resonance", "program": "The DFT code, with our own scripts for the modes, their symmetries and their areas", "known_error": "In our tests on 40 insulators, half of 110 measured Raman lines were met within 1.4%, and nine in ten within 7%; the line of largest area was the one that is measured strongest in 8 of 10 crystals (whose spectra we took from memory), and no efficiency was set against a measured one."}, "notes": ["Strongest means of largest area. Widths aren't calculated, and a narrow line may stand taller.", "Only a few kinds of bond are examined in naming a mode's motion, so it may also stretch others.", "Polar modes are given at their transverse frequencies, with only the Raman area that is scattered within about 15 cm⁻¹ of those. Their longitudinal and oblique waves scatter at other frequencies, and are left out of the lines, the total and the shares.", "Stability away from Γ wasn't calculated.", "The remaining notes are on the crystal's structure and ground state.", "The gap in r²SCAN is typically 20 to 30% too narrow, by our tests."], "caution": "Some of these results are doubtful; see the notes after them.", "structure": {"cell": {"a": 6.238, "b": 9.572, "c": 9.63, "beta": 88.98}, "sites": [["Ca", "2a", 0.0386, 0, 0.4218], ["La", "2a", -0.0022, 0.2984, 0.1021], ["Ga", "2a", 0.4534, 0.4969, 0.8986], ["Ga", "2a", 0.4632, 0.7924, 0.5996], ["Ga", "2a", 0.5077, 0.1473, 0.7578], ["S", "2a", 0.184, 0.292, 0.3908], ["S", "2a", 0.1927, 0.0032, 0.1079], ["S", "2a", 0.276, 0.9823, 0.683], ["S", "2a", 0.2497, 0.5739, 0.0856], ["S", "2a", 0.2729, 0.2959, 0.8565], ["S", "2a", 0.2773, 0.7439, 0.4042], ["S", "2a", 0.2954, 0.623, 0.7284]], "relaxed_in": "r²SCAN", "starting_structure": "a calculated one from the Materials Project"}, "values": {"lines_allowed_by_symmetry": 69, "strongest_line_cm-1": 323, "strongest_line_percent_of_area": 16, "strongest_line_efficiency_1e-9_per_cm_per_sr": 290, "total_efficiency_1e-9_per_cm_per_sr": 1800, "lines": [{"frequency_cm-1": 48, "symmetry": "B", "area_percent_of_strongest": null, "kinetic_energy_and_motion": "Ca 47%, S 43%"}, {"frequency_cm-1": 54, "symmetry": "B", "area_percent_of_strongest": 12, "kinetic_energy_and_motion": "S 55%, Ga 22%"}, {"frequency_cm-1": 55, "symmetry": "A", "area_percent_of_strongest": 5, "kinetic_energy_and_motion": "S 41%, La 38%"}, {"frequency_cm-1": 57, "symmetry": "A", "area_percent_of_strongest": 19, "kinetic_energy_and_motion": "Ca 32%, S 23%, Ga 23%"}, {"frequency_cm-1": 73, "symmetry": "A", "area_percent_of_strongest": 3, "kinetic_energy_and_motion": "La 53%, Ga 20%, S 19%"}, {"frequency_cm-1": 76, "symmetry": "A", "area_percent_of_strongest": 25, "kinetic_energy_and_motion": "S 38%, Ga 35%, La 18%"}, {"frequency_cm-1": 78, "symmetry": "B", "area_percent_of_strongest": 3, "kinetic_energy_and_motion": "Ga 55%, S 31%"}, {"frequency_cm-1": 80, "symmetry": "A", "area_percent_of_strongest": 4, "kinetic_energy_and_motion": "La 45%, Ga 29%, S 26%"}, {"frequency_cm-1": 86, "symmetry": "B", "area_percent_of_strongest": 4, "kinetic_energy_and_motion": "La 50%, S 21%, Ga 19%"}, {"frequency_cm-1": 88, "symmetry": "A", "area_percent_of_strongest": 8, "kinetic_energy_and_motion": "Ca 35%, Ga 28%, S 28%"}, {"frequency_cm-1": 90, "symmetry": "A", "area_percent_of_strongest": 3, "kinetic_energy_and_motion": "Ca 38%, S 29%, Ga 25%"}, {"frequency_cm-1": 94, "symmetry": "B", "area_percent_of_strongest": 4, "kinetic_energy_and_motion": "La 50%, Ga 35%"}, {"frequency_cm-1": 100, "symmetry": "B", "area_percent_of_strongest": 4, "kinetic_energy_and_motion": "La 30%, Ga 29%, S 29%"}, {"frequency_cm-1": 102, "symmetry": "A", "area_percent_of_strongest": 12, "kinetic_energy_and_motion": "Ga 40%, S 33%"}, {"frequency_cm-1": 106, "symmetry": "A", "area_percent_of_strongest": 9, "kinetic_energy_and_motion": "S 41%, Ga 39%"}, {"frequency_cm-1": 109, "symmetry": "A", "area_percent_of_strongest": "<1", "kinetic_energy_and_motion": "Ga 52%, S 36%"}, {"frequency_cm-1": 111, "symmetry": "B", "area_percent_of_strongest": "<1", "kinetic_energy_and_motion": "S 43%, Ga 39%"}, {"frequency_cm-1": 114, "symmetry": "B", "area_percent_of_strongest": 2, "kinetic_energy_and_motion": "S 40%, Ga 39%, La 19%"}, {"frequency_cm-1": 116, "symmetry": "A", "area_percent_of_strongest": 2, "kinetic_energy_and_motion": "Ga 56%, S 31%"}, {"frequency_cm-1": 119, "symmetry": "B", "area_percent_of_strongest": 2, "kinetic_energy_and_motion": "Ga 55%, S 28%"}, {"frequency_cm-1": 129, "symmetry": "A", "area_percent_of_strongest": 11, "kinetic_energy_and_motion": "S 52%, Ga 32%"}, {"frequency_cm-1": 139, "symmetry": "B", "area_percent_of_strongest": 9, "kinetic_energy_and_motion": "Ga 48%, S 41%"}, {"frequency_cm-1": 142, "symmetry": "A", "area_percent_of_strongest": 40, "kinetic_energy_and_motion": "S 69%, Ga 25%"}, {"frequency_cm-1": 143, "symmetry": "B", "area_percent_of_strongest": 31, "kinetic_energy_and_motion": "S 69%, Ga 26%"}, {"frequency_cm-1": 149, "symmetry": "B", "area_percent_of_strongest": 1, "kinetic_energy_and_motion": "S 35%, Ca 31%, Ga 23%"}, {"frequency_cm-1": 153, "symmetry": "A", "area_percent_of_strongest": 12, "kinetic_energy_and_motion": "S 73%, Ga 25%"}, {"frequency_cm-1": 154, "symmetry": "B", "area_percent_of_strongest": 7, "kinetic_energy_and_motion": "S 77%, Ga 18%"}, {"frequency_cm-1": 158, "symmetry": "A", "area_percent_of_strongest": 3, "kinetic_energy_and_motion": "S 69%, Ga 21%"}, {"frequency_cm-1": 160, "symmetry": "B", "area_percent_of_strongest": 4, "kinetic_energy_and_motion": "S 57%, Ca 19%, Ga 18%"}, {"frequency_cm-1": 162, "symmetry": "A", "area_percent_of_strongest": 24, "kinetic_energy_and_motion": "S 86%"}, {"frequency_cm-1": 166, "symmetry": "A", "area_percent_of_strongest": 10, "kinetic_energy_and_motion": "S 60%, Ga 25%"}, {"frequency_cm-1": 168, "symmetry": "B", "area_percent_of_strongest": 13, "kinetic_energy_and_motion": "S 68%, Ga 26%"}, {"frequency_cm-1": 172, "symmetry": "A", "area_percent_of_strongest": 3, "kinetic_energy_and_motion": "S 66%, Ga 16%"}, {"frequency_cm-1": 173, "symmetry": "B", "area_percent_of_strongest": 3, "kinetic_energy_and_motion": "S 56%, Ga 25%"}, {"frequency_cm-1": 177, "symmetry": "B", "area_percent_of_strongest": 6, "kinetic_energy_and_motion": "S 67%, Ca 18%"}, {"frequency_cm-1": 185, "symmetry": "B", "area_percent_of_strongest": 6, "kinetic_energy_and_motion": "S 67%, Ga 17%"}, {"frequency_cm-1": 189, "symmetry": "A", "area_percent_of_strongest": 5, "kinetic_energy_and_motion": "S 74%"}, {"frequency_cm-1": 190, "symmetry": "B", "area_percent_of_strongest": 4, "kinetic_energy_and_motion": "S 61%, Ga 18%, Ca 17%"}, {"frequency_cm-1": 197, "symmetry": "A", "area_percent_of_strongest": 4, "kinetic_energy_and_motion": "S 50%, Ga 24%, Ca 18%"}, {"frequency_cm-1": 203, "symmetry": "A", "area_percent_of_strongest": 3, "kinetic_energy_and_motion": "S 70%, Ga 18%"}, {"frequency_cm-1": 208, "symmetry": "B", "area_percent_of_strongest": 2, "kinetic_energy_and_motion": "S 58%, Ca 28%"}, {"frequency_cm-1": 210, "symmetry": "A", "area_percent_of_strongest": 6, "kinetic_energy_and_motion": "S 39%, Ga 31%, Ca 31%"}, {"frequency_cm-1": 223, "symmetry": "A", "area_percent_of_strongest": 9, "kinetic_energy_and_motion": "S 69%, Ga 20%"}, {"frequency_cm-1": 226, "symmetry": "B", "area_percent_of_strongest": 2, "kinetic_energy_and_motion": "S 73%, Ga 20%"}, {"frequency_cm-1": 250, "symmetry": "B", "area_percent_of_strongest": "<1", "kinetic_energy_and_motion": "S 60%, Ca 23%, Ga 16%"}, {"frequency_cm-1": 294, "symmetry": "A", "area_percent_of_strongest": 9, "kinetic_energy_and_motion": "S 72%, Ga 25%; stretches Ga–S"}, {"frequency_cm-1": 298, "symmetry": "B", "area_percent_of_strongest": 1, "kinetic_energy_and_motion": "S 84%, Ga 16%; stretches Ga–S"}, {"frequency_cm-1": 299, "symmetry": "B", "area_percent_of_strongest": 2, "kinetic_energy_and_motion": "S 68%, Ga 30%; stretches Ga–S"}, {"frequency_cm-1": 303, "symmetry": "B", "area_percent_of_strongest": 3, "kinetic_energy_and_motion": "S 77%, Ga 20%; stretches Ga–S"}, {"frequency_cm-1": 303, "symmetry": "A", "area_percent_of_strongest": 2, "kinetic_energy_and_motion": "S 78%, Ga 22%; stretches Ga–S"}, {"frequency_cm-1": 306, "symmetry": "A", "area_percent_of_strongest": 30, "kinetic_energy_and_motion": "S 74%, Ga 23%; stretches Ga–S"}, {"frequency_cm-1": 316, "symmetry": "B", "area_percent_of_strongest": "<1", "kinetic_energy_and_motion": "S 81%, Ga 18%; stretches Ga–S"}, {"frequency_cm-1": 323, "symmetry": "A", "area_percent_of_strongest": 100, "kinetic_energy_and_motion": "S 75%, Ga 25%; stretches Ga–S"}, {"frequency_cm-1": 330, "symmetry": "A", "area_percent_of_strongest": 60, "kinetic_energy_and_motion": "S 78%, Ga 22%; stretches Ga–S"}, {"frequency_cm-1": 338, "symmetry": "B", "area_percent_of_strongest": 2, "kinetic_energy_and_motion": "S 80%, Ga 18%; stretches Ga–S"}, {"frequency_cm-1": 350, "symmetry": "A", "area_percent_of_strongest": 6, "kinetic_energy_and_motion": "S 81%, Ga 19%; stretches Ga–S"}, {"frequency_cm-1": 355, "symmetry": "B", "area_percent_of_strongest": 4, "kinetic_energy_and_motion": "S 79%, Ga 21%; stretches Ga–S"}, {"frequency_cm-1": 365, "symmetry": "B", "area_percent_of_strongest": 1, "kinetic_energy_and_motion": "S 79%, Ga 21%; stretches Ga–S"}, {"frequency_cm-1": 367, "symmetry": "A", "area_percent_of_strongest": 2, "kinetic_energy_and_motion": "S 79%, Ga 21%; stretches Ga–S"}, {"frequency_cm-1": 373, "symmetry": "A", "area_percent_of_strongest": 17, "kinetic_energy_and_motion": "S 83%, Ga 17%; stretches Ga–S"}, {"frequency_cm-1": 377, "symmetry": "B", "area_percent_of_strongest": 2, "kinetic_energy_and_motion": "S 81%, Ga 19%; stretches Ga–S"}, {"frequency_cm-1": 380, "symmetry": "A", "area_percent_of_strongest": 3, "kinetic_energy_and_motion": "S 82%, Ga 18%; stretches Ga–S"}, {"frequency_cm-1": 386, "symmetry": "A", "area_percent_of_strongest": 3, "kinetic_energy_and_motion": "S 77%, Ga 23%; stretches Ga–S"}, {"frequency_cm-1": 389, "symmetry": "B", "area_percent_of_strongest": 1, "kinetic_energy_and_motion": "S 64%, Ga 36%; stretches Ga–S"}, {"frequency_cm-1": 395, "symmetry": "B", "area_percent_of_strongest": "<1", "kinetic_energy_and_motion": "S 87%; stretches Ga–S"}, {"frequency_cm-1": 416, "symmetry": "A", "area_percent_of_strongest": 24, "kinetic_energy_and_motion": "S 82%, Ga 17%; stretches Ga–S"}, {"frequency_cm-1": 418, "symmetry": "B", "area_percent_of_strongest": 6, "kinetic_energy_and_motion": "S 78%, Ga 22%; stretches Ga–S"}, {"frequency_cm-1": 430, "symmetry": "A", "area_percent_of_strongest": 3, "kinetic_energy_and_motion": "S 81%, Ga 19%; stretches Ga–S"}, {"frequency_cm-1": 430, "symmetry": "B", "area_percent_of_strongest": "<1", "kinetic_energy_and_motion": "S 81%, Ga 19%; stretches Ga–S"}], "optical_modes_by_where_symmetry_allows_them": {"Raman and infrared": "35A + 34B"}, "mean_electronic_permittivity": 5.24}, "ground_state": {"method": "r²SCAN", "program": "dft", "energy_above_hull_meV_per_atom": 13, "magnetic_order": "none"}, "notes_on_the_results": {"notes": ["Its lines under 50 cm⁻¹ aren't counted among the strongest, in the shares or in the efficiencies. They lie close to the laser's own line, and their areas go nearly as the inverse square of an unsure frequency. As calculated, and in percent of the strongest line above 50 cm⁻¹, the area is 13 at 48 cm⁻¹.", "In the vibration at 323 cm⁻¹, with the largest move of an atom taken as 0.1 Å, the first-order changes of length include −0.02 to +0.11 Å for Ga–S (2.20 to 2.31 Å long, and changing most at 2.28), −0.06 to 0.00 Å for Ca–S (2.82 to 3.16 Å long, and changing most at 2.87) and −0.02 to 0.00 Å for La–S (2.90 to 3.22 Å long, and changing most at 3.07).", "For the three strongest lines above 50 cm⁻¹, the sites with at least 15% of the kinetic energy are: S6 (51%) in the A line at 323 cm⁻¹; S5 (59%) in the A line at 330 cm⁻¹; S2 (33%) in the A line at 142 cm⁻¹. An element's sites are numbered in the structure's order.", "With a least direct gap of only 2.70 eV in r²SCAN, the Raman strengths are rough, and in our test a gap of 1.2 eV gave ZnO the wrong strongest line. They grow fast as a gap narrows, so any error in the gap shows in them, and a laser of 2.33 eV that is near the real gap, or above it, gives other strengths, by resonance."]}, "run_times": {"this_property": ["r²SCAN DFPT Γ-point phonons, permittivity and Born charges with their ground state (24 atoms, 24 k-points, further k-points of its own for the field's response): 3.7 min on 16 vCPUs (AMD EPYC).", "r²SCAN DFPT Raman tensors and χ⁽²⁾ with their ground state (24 atoms, 36 k-points, further k-points of its own for the field's response): 12 min on 16 vCPUs (Intel Xeon).", "Together these used 4.3 vCPU-hours."]}}